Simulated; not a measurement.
{"formula": "La(OH)Se", "space_group": "P2_1/m", "property": "effective masses", "method": {"name": "r²SCAN without spin–orbit coupling or phonons, as the bare bands' conductivity masses, averaged over each edge's carriers at 300 K", "program": "The DFT code and BoltzTraP2 26.3.1", "known_error": "In our tests against HSE06 with spin–orbit coupling, r²SCAN's mean masses were 8% off for the electrons of 12 semiconductors and 13% off for the holes of nine, which were mostly too light."}, "notes": ["A carrier's mass is the harmonic mean over directions.", "The distance to the next band is the least at one k-point, among the states within 0.1 eV of the edge.", "Coordinates of k are in the reciprocal axes of the conventional cell.", "The remaining notes are on the crystal's structure and ground state.", "The gap in r²SCAN is typically 20 to 30% too narrow, by our tests."], "structure": {"cell": {"a": 5.978, "b": 4.265, "c": 6.804, "beta": 114.19}, "sites": [["La", "2e", 0.1505, 0.25, 0.2825], ["O", "2e", 0.8276, 0.25, 0.9072], ["H", "2e", 0.6621, 0.25, 0.9001], ["Se", "2e", 0.6882, 0.25, 0.3575]], "relaxed_in": "r²SCAN", "starting_structure": "a calculated one, made by putting other elements into a structure from the Materials Project or the Crystallography Open Database and relaxing it with the learned potential PET-OMat"}, "values": {"electron_mass_mₑ": 1.4, "electron_masses_by_direction_mₑ": {"along b": 1.1, "at 8° from a": 1.4, "at 8° from the normal to the ab plane": 2.2}, "electron_density_of_states_mass_mₑ": 2.7, "effective_density_of_conduction_states_at_300_K_per_cm3": 1.1e+20, "conduction_bottom_at": "near k = (0, 0.37, 0)", "distance_to_the_next_conduction_band_eV": 0.11, "hole_mass_mₑ": 1.0, "hole_masses_by_direction_mₑ": {"along a": 0.53, "along b": 1.0, "normal to the ab plane": 30}, "hole_density_of_states_mass_mₑ": 3.6, "effective_density_of_valence_states_at_300_K_per_cm3": 1.7e+20, "valence_top_at": "zone-boundary point k = (0, 0, 0.5)", "distance_to_the_next_valence_band_eV": 0.0}, "ground_state": {"method": "r²SCAN", "program": "dft", "energy_above_hull_meV_per_atom": 0, "magnetic_order": "none"}, "run_times": {"this_property": ["r²SCAN single point with band energies, 2 runs (8 atoms, 60 k-points): 6 s (bands at 2 k-points) and 12 s (bands at 99 k-points) on 4 vCPUs (AMD EPYC).", "r²SCAN single point with band energies, 4 runs (8 atoms, 60 k-points): from 6 s (bands at 290 k-points) to 8 s (bands at 320 k-points) on 16 vCPUs (AMD EPYC), summing to 27 s.", "BoltzTraP2, band interpolation and Boltzmann transport (8 atoms, 5 bands, 607 irreducible k-points): 8 s on 4 vCPUs (Intel Xeon).", "Together these used 8.9 vCPU-minutes."]}}